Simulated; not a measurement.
{"formula": "YSc4As5", "space_group": "Immm", "property": "orbital make-up of the electronic states", "method": {"name": "r²SCAN, with Löwdin's projections of the states", "program": "our DFT code", "known_error": "In our tests on 61 crystals, our DFT code and VASP agreed within 0.05 eV on a centre and 1 point on a share nine times in ten, but another choice of orbitals often changes a share by 10 to 60% of itself, and typically moves a centre by 0.1 eV, or by 0.3 for an early metal's d and 0.7 for a metal's p."}, "notes": ["Our DFT code projects the states on free atoms' orbitals, made orthogonal by Löwdin's method, and our own script averages over energy, so counts and shares are approximate.", "A shell's centre is the mean energy of the middle 80% of its filled states, over all its element's atoms, and its marks are the means around their 10% and 90% points. Its count includes its share of the bonds, so a formally empty shell has one too.", "Energies are from the Fermi level, and states are counted down to −17 eV. A shell may have gaps between its marks, so its centre is a mean and needn't be a level. Weight in a distant band can pull a mark far out, and the centre too.", "Densities of states are of both spins, and are converged to about 5%, except beside narrow peaks and in dips. Those at the Fermi level are averaged over about 0.1 eV, so beside a steep edge they take in its tail.", "The rest of the states lies in shells that aren't named, such as most elements' outer s, or in no orbital, as between the atoms. Most metals' empty p shells aren't projected on, so their neighbours' counts and shares take in part of that weight.", "The d shells of Y and Sc are wide enough to take in part of the neighbours' states, so their weight in the filled states and at the Fermi level can be too high."], "structure": {"cell": {"a": 3.922, "b": 5.567, "c": 19.594}, "sites": [["Y", "2a", 0, 0, 0], ["Sc", "4i", 0, 0, 0.2025], ["Sc", "4i", 0, 0, 0.3989], ["As", "2d", 0.5, 0, 0.5], ["As", "4j", 0.5, 0, 0.1059], ["As", "4j", 0.5, 0, 0.3006]], "relaxed_in": "r²SCAN", "starting_structure": "a calculated one from the Alexandria database"}, "values": {"filled_shells": {"Y 4d": {"electrons_per_atom": 2.1, "centre_eV": null, "lower_mark_eV": null, "upper_mark_eV": -1.3}, "Sc 3d": {"electrons_per_atom": 1.7, "centre_eV": null, "lower_mark_eV": null, "upper_mark_eV": -1.2}, "As 4s": {"electrons_per_atom": 1.6, "centre_eV": -10.61, "lower_mark_eV": -11.2, "upper_mark_eV": -9.8}, "As 4p": {"electrons_per_atom": 4.1, "centre_eV": -2.54, "lower_mark_eV": -4.0, "upper_mark_eV": -1.3}}, "states_at_the_fermi_level_per_eV_per_atom": 0.1, "mean_states_per_eV_per_atom_in_ranges_from_the_fermi_level": {"−1.5 to 0 eV": 0.3, "−0.3 to 0 eV": 0.094, "0 to 0.3 eV": 0.11, "0 to 1.5 eV": 0.27}, "shares_at_the_fermi_level_percent": {"Sc 3d": 48, "As 4p": 37, "Y 4d": 12, "the rest": 3}, "states_at_the_fermi_level_per_eV_per_atom_of_its_element": {"Y 4d": 0.12, "Sc 3d": 0.12, "As 4s": 0.0, "As 4p": 0.076}}, "ground_state": {"method": "r²SCAN", "program": "our DFT code", "energy_above_hull_meV_per_atom": 21, "magnetic_order": "none"}, "notes_on_the_results": {"notes": ["Part of Y 4d lies far down, among the s bands, which pull its lower mark down to −9.9 eV, and can pull its centre too, which comes out at −3.22 eV, so neither is given as a value.", "Part of Sc 3d lies far down, among the s bands, which pull its lower mark down to −7.2 eV, and can pull its centre too, which comes out at −2.40 eV, so neither is given as a value.", "Within 1.5 eV of the Fermi level the density of states, per eV and atom and averaged over about 0.1 eV, is highest (0.83) at the lower end of that range. Within 1.5 eV of the Fermi level it is lowest (0.093) at −0.25 eV."]}, "run_times": {"this_property": ["Our DFT code, r²SCAN single point with density of states (10 atoms, 9×9×9 k-mesh, 17×17×17 k-mesh for the density of states): 66 s on 16 vCPUs (AMD EPYC)."]}}